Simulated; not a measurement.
{"formula": "NaTaVO5", "space_group": "C2/c", "property": "electric field gradients and quadrupole couplings", "method": {"name": "r²SCAN+U (U = 1 eV on V)", "program": "dft", "known_error": "In our tests on 74 crystals, none a known magnet or with a U, 83 quadrupole couplings lay typically 10% from the measured ones, but small ones can be far off, and in four salts with nearly degenerate d orbitals Fe's Mössbauer splittings were mostly 1.6 to 3 times too large."}, "notes": ["The gradients are for atoms at rest. Vzz is the tensor's principal value of largest size. A coupling is the size of eQVzz/h, for the isotope's tabulated quadrupole moment Q (Stone, IAEA, INDC(NDS)-0833, 2021). A site's number counts its element's sites in the structure's order.", "Spin–orbit coupling is left out, which can move the gradients at and beside Ta. In our tests it moved some heavy elements' by next to nothing, and Bi's in Bi₂Se₃ by over half.", "The gradients are those of the magnetic state, whose order, uneven filling of the orbitals or slight distortion can give a site a gradient or an asymmetry that the structure's symmetry forbids. Where it makes a site's atoms differ, the largest is given. An NQR line leaves out the hyperfine field of that order, which would split it.", "The remaining notes are on the crystal's structure and ground state.", "r²SCAN+U can choose the wrong magnetic order, or give one to a crystal that really has none.", "A U can give moments to a compound with one d electron that really has none, as it does the metal SrVO₃, and VO₂, whose ions really pair."], "caution": "Some of these results are doubtful; see the notes after them.", "values": {"sites": {"Na": {"Vzz_1e21_V_per_m2": 1.28, "asymmetry": 0.5, "Vzz_axis": "at 90° to its shortest bond (to O)", "isotope": "23Na", "quadrupole_coupling_size_MHz": 3.21, "highest_NQR_line_MHz": 1.67}, "Ta": {"Vzz_1e21_V_per_m2": -16.4, "asymmetry": 0.19, "isotope": "181Ta", "quadrupole_coupling_size_MHz": 1256, "highest_NQR_line_MHz": 268}, "V": {"Vzz_1e21_V_per_m2": -4.67, "asymmetry": 0.12, "isotope": "51V", "quadrupole_coupling_size_MHz": 5.88, "highest_NQR_line_MHz": 1.26}, "O1": {"Vzz_1e21_V_per_m2": 0.93, "asymmetry": 0.91, "isotope": "17O", "quadrupole_coupling_size_MHz": 0.575, "highest_NQR_line_MHz": 0.154}, "O2": {"Vzz_1e21_V_per_m2": 2.71, "asymmetry": 0.5, "isotope": "17O", "quadrupole_coupling_size_MHz": 1.68, "highest_NQR_line_MHz": 0.482}, "O3": {"Vzz_1e21_V_per_m2": 2.81, "asymmetry": 0.99, "isotope": "17O", "quadrupole_coupling_size_MHz": 1.74, "highest_NQR_line_MHz": 0.461}}}, "structure": {"cell": {"a": 6.742, "b": 9.106, "c": 7.418, "beta": 112.99}, "sites": [["Na", "4e", 0, 0.3246, 0.25], ["Ta", "4a", 0, 0, 0], ["V", "4e", 0, 0.6767, 0.25], ["O", "4e", 0, 0.0672, 0.25], ["O", "8f", 0.0902, 0.2008, 0.6089], ["O", "8f", 0.1904, 0.4456, 0.9154]], "relaxed_in": "r²SCAN+U (U = 1 eV on V)", "starting_structure": "a calculated one from the Alexandria database"}, "ground_state": {"method": "r²SCAN+U", "program": "dft", "energy_above_hull_meV_per_atom": 62, "magnetic_order": "antiferromagnetic"}, "notes_on_the_results": {"notes": ["Where the asymmetry is near 1, Vzz's sign and axis say little.", "The remaining notes are on the crystal's structure and ground state.", "The electrons with a U may settle in several states, and this is the lowest that a search found in this cell."]}, "run_times": {"this_property": ["r²SCAN+U single point with electric field gradients (16 atoms, 192 k-points, spin-polarised): 63 s on 16 vCPUs (Intel Xeon)."]}}